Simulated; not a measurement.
{"formula": "PbCN2", "space_group": "Pnma", "property": "spin–orbit splittings at the band edges", "method": {"name": "r²SCAN with spin–orbit coupling", "program": "dft", "known_error": "In our tests on 11 semiconductors with no atom heavier than tellurium, r²SCAN's split-off energies were typically 5% under the measured ones (in Carrier and Wei, arXiv:cond-mat/0403409), while its gaps are usually too narrow, and its spin splittings have had only one test against measurement (Sakano et al., arXiv:1205.3005)."}, "notes": ["The bands, and so the gap, were made self-consistent with spin–orbit coupling, with no atom moved.", "The crystal has an inversion, which with time reversal keeps every level twofold, so no band's spins are split.", "Coordinates of k are in the reciprocal axes of the conventional cell.", "The remaining notes are on the crystal's structure and ground state.", "With spin–orbit coupling a gap in r²SCAN+rVV10 is usually too narrow, so it needn't be nearer the real one than the gap without."], "caution": "The crystal's structure or ground state is in some doubt; see the notes after the results.", "structure": {"cell": {"a": 5.535, "b": 3.83, "c": 11.714}, "sites": [["Pb", "4c", 0.1097, 0.25, 0.1378], ["C", "4c", 0.3814, 0.25, 0.9005], ["N", "4c", 0.0812, 0.25, 0.6425], ["N", "4c", 0.1723, 0.25, 0.9392]], "relaxed_in": "r²SCAN+rVV10", "starting_structure": "a calculated one from the Materials Project"}, "values": {"r²SCAN_gap_without_the_coupling_eV": 2.03, "r²SCAN_gap_with_the_coupling_eV": 1.88, "valence_top_at": "near k = (0.5, 0.38, 0.5)", "conduction_bottom_at": "zone-boundary point k = (0.5, 0, 0.5)", "valence_spin_splitting_meV": 0, "valence_spin_splitting_coefficient_α_eV_Å": 0, "conduction_spin_splitting_meV": 0, "conduction_spin_splitting_coefficient_α_eV_Å": 0}, "ground_state": {"method": "r²SCAN+rVV10", "program": "dft", "energy_above_hull_meV_per_atom": 53, "magnetic_order": "none"}, "notes_on_the_results": {"notes": ["Without the coupling, neither edge is a threefold level that lies clear of the other bands, so no split-off energy is given.", "The remaining notes are on the crystal's structure and ground state.", "Spin–orbit coupling narrows the gap in r²SCAN+rVV10 little, if at all. In our tests on such compounds of Pb, Bi or Po, that gap was typically 20 to 30% narrower than HSE06's, which may itself be too wide."]}, "run_times": {"this_property": ["r²SCAN single point, 2 runs (16 atoms): 8 s (32 k-points) and 17 s (160 k-points) on 4 vCPUs (AMD EPYC).", "r²SCAN single point with band energies (16 atoms, 32 k-points, bands at 82 k-points): 7 s on 16 vCPUs (AMD EPYC).", "r²SCAN single point with band energies, 3 runs (16 atoms, 32 k-points): from 8 s (bands at 5 k-points) to 12 s (bands at 38 k-points) on 4 vCPUs (AMD EPYC), summing to 30 s.", "r²SCAN+SOC single point with band energies (16 atoms, 32 k-points, with a search for the band edges over many further k-points): 12 s on 16 vCPUs (AMD EPYC).", "Together these used 8.7 vCPU-minutes."]}}